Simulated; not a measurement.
{"formula": "SrCr(AsO4)2", "space_group": "C2/m", "property": "band gap", "method": {"name": "HSE06, without phonons or spin–orbit coupling", "program": "dft", "known_error": "In our tests on 44 magnetic insulators of 3d metals, HSE06 missed the measured gap, mostly an edge of absorption, by 0.7 eV on average, and was usually too wide."}, "notes": ["Whether the gap is direct is judged in the zone of the magnetic cell, which is twice as large as the crystal's primitive cell and folds its bands.", "The remaining notes are on the crystal's structure and ground state.", "r²SCAN+U can choose the wrong magnetic order, or give one to a crystal that really has none."], "structure": {"cell": {"a": 7.956, "b": 5.403, "c": 7.424, "beta": 94.3}, "sites": [["Sr", "2a", 0, 0, 0], ["Cr", "2c", 0, 0, 0.5], ["As", "4i", 0.3734, 0, 0.7107], ["O", "4i", 0.2313, 0, 0.5265], ["O", "4i", 0.3058, 0, 0.9159], ["O", "8j", 0.0057, 0.2426, 0.307]], "relaxed_in": "r²SCAN+U (U = 1 eV on Cr)", "starting_structure": "a calculated one from the Alexandria database"}, "values": {"band_gap_eV": 2.36, "gap_type": "indirect", "least_direct_gap_eV": 2.39, "sizes_of_the_largest_moments_within_atomic_spheres_μB": {"Cr": 1.71}}, "ground_state": {"method": "r²SCAN+U", "program": "dft", "energy_above_hull_meV_per_atom": 50, "band_gap_eV": 0.72, "magnetic_order": "antiferromagnetic"}, "run_times": {"this_property": ["HSE06 single point with band energies (24 atoms, 45 k-points, bands at 7 k-points, spin-polarised): 2.1 min on 16 vCPUs (AMD EPYC)."]}}